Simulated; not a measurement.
{"formula": "C6H18O6OsP3S6", "space_group": "C2/c", "property": "magnetic ground state among collinear orders", "method": {"name": "r²SCAN+rVV10", "program": "dft", "known_error": "On insulators without a U in our tests, it told rightly whether a magnet has a net moment or is an antiferromagnet in 124 of 135, missed measured ordered moments by 0.4 μB on average, and gave an order to 9 of 22 that really have none. Its competing phases and elements may have used any of our builds. Put on one zero, their energies agreed within 0.13 meV per atom in nine of ten, but about one magnetic run in fifty ended in another state."}, "notes": ["The moments are spins alone, and a site's is that within a sphere whose radius is about 0.4 of its atom's shortest bond.", "The values with spin–orbit coupling rest on a further run, with no atom moved and the spins started along c. All the others leave it out.", "Without a U, the gap in r²SCAN+rVV10 of a compound with moments on an open d shell can be several times too narrow.", "The magnetic orders were compared without spin–orbit coupling, which is strong on Os, and can change which is lowest."], "caution": "Some of these results are doubtful; see the notes after them.", "structure": {"cell": {"a": 13.821, "b": 11.011, "c": 12.541, "beta": 96.17}, "sites": [["Os", "4e", 0, 0.1589, 0.25], ["H", "8f", 0.0847, 0.1351, 0.9932], ["H", "8f", 0.0799, 0.4002, 0.4527], ["H", "8f", 0.0818, 0.1969, 0.8609], ["H", "8f", 0.1073, 0.2985, 0.6627], ["H", "8f", 0.1002, 0.4457, 0.992], ["H", "8f", 0.1618, 0.2599, 0.9687], ["H", "8f", 0.181, 0.4815, 0.4098], ["H", "8f", 0.2087, 0.3039, 0.764], ["H", "8f", 0.2225, 0.2388, 0.6358], ["C", "8f", 0.1059, 0.4885, 0.4284], ["C", "8f", 0.1277, 0.1773, 0.9353], ["C", "8f", 0.1858, 0.3087, 0.6781], ["P", "4e", 0, 0.4374, 0.25], ["P", "8f", 0.1836, 0.0252, 0.3519], ["O", "8f", 0.046, 0.4666, 0.8347], ["O", "8f", 0.2066, 0.0977, 0.915], ["O", "8f", 0.2076, 0.4273, 0.6377], ["S", "8f", 0.0949, 0.3204, 0.1932], ["S", "8f", 0.0904, 0.1316, 0.4225], ["S", "8f", 0.1203, 0.0059, 0.2021]], "relaxed_in": "r²SCAN+rVV10", "starting_structure": "a measured one from the Crystallography Open Database"}, "values": {"magnetic_order": "ferromagnetic", "kind_of_order_is_decided_in_this_method": false, "net_moment_μB_per_formula_unit": 1.0, "magnetisation_T": 0.025, "site_moments_μB": {"Os": 0.59}, "with_spin_orbit": {"sizes_of_spin_moments_μB": {"Os": 0.55}, "net_spin_moment_μB_per_formula_unit": 0.95}, "without_it_on_the_same_k_points": {"sizes_of_spin_moments_μB": {"Os": 0.59}, "net_spin_moment_μB_per_formula_unit": 1.0}, "list_of_orders": [{"order": "spins opposed in all of the Os–Os pairs at 7.18 Å and none at 8.84 Å", "energy_meV_per_magnetic_atom": -0.1}, {"order": "spins opposed in none of the Os–Os pairs at 7.18 Å and all at 8.84 Å", "energy_meV_per_magnetic_atom": -0.1}, {"order": "spins opposed in none of the Os–Os pairs at 7.18 Å and half at 8.84 Å", "energy_meV_per_magnetic_atom": -0.1}, {"order": "spins opposed in half of the Os–Os pairs at 7.18 Å and none at 8.84 Å", "energy_meV_per_magnetic_atom": 0.0}, {"order": "parallel spins", "energy_meV_per_magnetic_atom": 0}]}, "ground_state": {"method": "r²SCAN+rVV10", "program": "dft", "energy_above_hull_meV_per_atom": 163}, "notes_on_the_results": {"notes": ["By their coarse meshes of k-points, the list's energies can be several meV off.", "Its volume ends 7% smaller than in the measured structure from which it began. The calculation leaves out thermal and zero-point expansion.", "The magnetic order is undecided, since the lowest states are too close to rank with confidence. One of them has opposed spins and no net moment, and the values are for another. The spins lie 7.2 Å or more apart and hardly couple, so they would be paramagnetic at all but the lowest temperatures.", "No state is clearly lower than this one, of those found from ten collinear starts. The list's distances and energies, per Os, are from rougher runs with fewer k-points, on the structure relaxed from parallel spins. With the full k-points, and relaxed only where that promised a gain, the best other state lies 0.1 meV per Os lower. That is so slight that parallel spins are shown by convention. The list leaves out further states, from 0.0 up."]}}